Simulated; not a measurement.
{"formula": "Cu2NiSnS4", "space_group": "C2", "property": "relaxed structure and formation energy", "method": {"name": "r²SCAN", "program": "dft", "known_error": "On magnetic metals in our tests, it missed measured formation enthalpies by 0.08 eV per atom and volumes by 2% on average. Its competing phases and elements may have used any of our builds. Put on one zero, their energies agreed within 0.13 meV per atom in nine of ten, but about one magnetic run in fifty ended in another state."}, "notes": ["A learned potential took the relaxation's first steps, and DFT finished it. No distortion of lower symmetry was looked for, except any that an order of spins or orbitals brings, so the crystal may be unstable against one.", "The values with spin–orbit coupling rest on a further run, with no atom moved and the spins started along c. All the others leave it out.", "The hull is built from a list of measured and predicted phases of these elements, in the same method. Most of those were relaxed by a learned potential and then loosely by DFT, which in a few left the potential's cell as it was.", "In our tests the cohesive energies of 22 transition metals missed by 0.4 eV per atom on average, and a compound carries its elements' errors in proportion.", "The states at the Fermi level are averaged over about 0.1 eV.", "A label such as S1 counts that element's sites, in the structure's order.", "Without a U, r²SCAN can turn an insulating sulfide or selenide with moments into a metal, as r²SCAN did GaV₄S₈ in our tests, though most such metals had no gap in HSE06 either.", "r²SCAN can give a metal moments that are too large, or that the real one lacks, and can choose the wrong order."], "structure": {"cell": {"a": 11.862, "b": 5.249, "c": 5.423, "beta": 115.25}, "sites": [["Cu", "4c", 0.2463, 0, 0.2382], ["Ni", "2a", 0, 0.5341, 0], ["Sn", "2b", 0, 0.0143, 0.5], ["S", "4c", 0.1272, 0.2725, 0.8998], ["S", "4c", 0.1348, 0.7337, 0.3816]], "relaxed_in": "r²SCAN", "before_relaxation": {"source": "a calculated one from the Alexandria database", "space_group": "I-42m", "cell": {"a": 5.371, "c": 10.683}, "sites": [["Cu", "4d", 0, 0.5, 0.25], ["Ni", "2a", 0, 0, 0], ["Sn", "2b", 0, 0, 0.5], ["S", "8i", 0.2261, 0.2261, 0.1307]]}}, "values": {"formation_energy_eV_per_atom": -0.436, "energy_above_hull_meV_per_atom": 18, "cohesive_energy_eV_per_atom": 3.88, "band_gap_eV": 0.0, "states_at_fermi_level_per_eV_per_atom": 0.11, "unenhanced_sommerfeld_coefficient_mJ_per_K2_per_mol_of_atoms": 0.25, "density_g_per_cm3": 4.71, "volume_Å3_per_atom": 19.09, "magnetic_order": "antiferromagnetic", "kind_of_order_is_decided_in_this_method": true, "net_moment_μB_per_formula_unit": 0.0, "formation_energy_with_spin_orbit_eV_per_atom": -0.434, "band_gap_with_spin_orbit_eV": 0.0, "states_at_fermi_level_with_spin_orbit_per_eV_per_atom": 0.11, "dimensions_of_bonding": 3, "is_polar": true, "nearest_neighbours_Å": {"Ni–S": 2.26, "Cu–S": 2.28, "Sn–S": 2.45}, "neighbours": {"Cu": "4 S (3 at 2.28 and 1 at 2.29 Å) [CuS₄ tetrahedron, angles 104 to 114°]", "Ni": "4 S (2 at 2.26 and 2 at 2.27 Å) [NiS₄ tetrahedron, angles 103 to 125°]", "Sn": "4 S at 2.45 Å [SnS₄ tetrahedron, angles 106 to 113°]", "S1": "1 Ni at 2.27 Å, 2 Cu at 2.28 Å and 1 Sn at 2.45 Å", "S2": "1 Ni at 2.26 Å, 2 Cu at 2.28 and 2.29 Å and 1 Sn at 2.45 Å"}, "shortest_distances_of_other_pairs_Å": {"Cu–Ni": 3.6, "Ni–Sn": 3.7, "Cu–Cu": 3.71, "Cu–Sn": 3.73}, "lowest_mixture_of_other_formulas": [{"formula": "Cu3SnS4", "space_group": "I-42m", "share_of_atoms": 0.615, "formation_energy_eV_per_atom": -0.435, "structure_is_from": "Alexandria"}, {"formula": "NiS", "space_group": "P6_3/mmc", "share_of_atoms": 0.192, "formation_energy_eV_per_atom": -0.486}, {"formula": "Cu2NiSn3S8", "space_group": "R-3m", "share_of_atoms": 0.135, "formation_energy_eV_per_atom": -0.503, "structure_is_from": "the Materials Project"}, {"formula": "NiSnS", "space_group": "P2_13", "share_of_atoms": 0.058, "formation_energy_eV_per_atom": -0.421, "structure_is_by_analogy": true}], "energy_above_that_mixture_meV_per_atom": 18}, "measured": ["Measured on Cu2NiSnS4 (phase not stated): optical gap 1.35 eV (direct, Cu-rich and Ni-poor film, Tauc plot)."], "notes_on_the_results": {"notes": ["The crystal's relaxation began in space group I-42m with 8 atoms in the primitive cell, and didn't keep that symmetry.", "Through its 4 S, Cu shares corners with 4 Cu (Cu–S–Cu 109 to 114°), 4 Ni and 4 Sn. Through its 4 S, Ni shares corners with 8 Cu and 4 Sn. Through its 4 S, Sn shares corners with 8 Cu and 4 Ni.", "The formation energy is relative to fcc Cu, ferromagnetic fcc Ni, grey Sn and orthorhombic S₈.", "Another structure of this formula, one from the Materials Project in space group P1, lies 1 meV per atom below the crystal, which counts as a tie, and has nearly the same volume.", "It has no gap, as the valence and conduction bands overlap, by at least 0.30 eV.", "With spin–orbit coupling it has no gap, as the valence and conduction bands overlap by at least 0.30 eV. Without it there is none, as they overlap by at least 0.30 eV. The two overlaps come from different k-points, so a change in them needn't all be the coupling's."]}, "run_times": {"relaxation_and_ground_state": ["The learned potential PET-OMat, first guess at the structure, which DFT may not use (8 atoms): 8 s on 4 vCPUs (Intel Xeon).", "r²SCAN single point, 9 runs: from 16 s (8 atoms, 200 k-points, light settings) to 69 s (8 atoms, 600 k-points, spin-polarised) on 4 vCPUs (Intel Xeon), summing to 4.8 min.", "r²SCAN single point, 8 runs (spin-polarised): from 19 s (16 atoms, 128 k-points, light settings) to 8.3 min (32 atoms, 128 k-points, light settings) on 16 vCPUs (Intel Xeon), summing to 14 min.", "r²SCAN relaxation, 6 runs (spin-polarised): from 19 s (8 atoms, 245 k-points, 6 steps) to 6.8 min (32 atoms, 72 k-points, 14 steps) on 16 vCPUs (Intel Xeon), summing to 10 min.", "r²SCAN single point (8 atoms, 256 k-points, spin-polarised, light settings): 72 s on 4 vCPUs (Intel Xeon).", "r²SCAN single point with band energies, 3 runs (16 atoms, 320 k-points, spin-polarised): from 82 s (bands at 34 k-points) to 2.0 min (bands at 241 k-points) on 16 vCPUs (Intel Xeon), summing to 5.0 min.", "r²SCAN single point with density of states (16 atoms, 81 k-points, 648-point k-mesh for the density of states, spin-polarised): 50 s on 16 vCPUs (Intel Xeon).", "r²SCAN+SOC single point with density of states (16 atoms, 81 k-points, 648-point k-mesh for the density of states): 3.4 min on 16 vCPUs (Intel Xeon).", "r²SCAN+SOC single point with band energies (16 atoms, 81 k-points, bands at 12 k-points): 77 s on 16 vCPUs (Intel Xeon).", "Together these used 9.8 vCPU-hours."]}}